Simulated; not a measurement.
{"formula": "GaAlP2", "space_group": "P-4m2", "property": "surface energy and band edges", "of": {"face": "(1 0 0)", "terminations": ["AlP, with GaP at 1.93 Å beneath it as cut", "GaP, with AlP at 1.93 Å beneath it as cut"]}, "method": {"name": "r²SCAN on a slab, with HSE06 for the band edges that are marked so", "program": "dft", "known_error": "In our tests on ten faces, ionisation energies were on average 0.4 eV off in HSE06 and 0.8 in r²SCAN, and up to 1.1 and 1.7 too low (MgO), and seven faces' affinities 0.3 and 0.4 eV off on average, and up to 0.9 and 1.2; the surface energy is untested."}, "notes": ["The band edges are the crystal's own, and leave out the face's states in the gap, which either side may hold.", "The cut breaks 4.7 Al–P (2.37 Å) and 4.7 Ga–P (2.37 Å) bonds per nm², for the two new faces together.", "The slab's two sides differ, so its energy and stress are their means, and any pair of numbers is in the order of the terminations.", "The slab is bare and stoichiometric. A learned potential (PET-OMat) chose its cut and starting positions, from which r²SCAN relaxed it, with its middle held. A reconstruction may have been missed.", "The remaining notes are on the crystal's structure and ground state.", "The gap in r²SCAN is typically 20 to 30% too narrow, by our tests."], "structure": {"cell": {"a": 3.867, "c": 5.464}, "sites": [["Ga", "1a", 0, 0, 0], ["Al", "1c", 0.5, 0.5, 0.5], ["P", "2g", 0, 0.5, 0.2501]], "relaxed_in": "r²SCAN", "starting_structure": "a calculated one from the Materials Project", "slab": {"atoms": 24, "thickness_A": 23.2, "surface_cell": {"a": 3.87, "b": 5.46, "gamma": 90.0}}}, "values": {"mean_surface_energy_J_per_m2": 0.98, "ionisation_energy_eV": [5.65, 5.8], "electron_affinity_eV": [3.77, 3.92], "ionisation_energy_hse06_eV": [5.9, 6.03], "electron_affinity_hse06_eV": [3.62, 3.75], "empty_surface_states_below_conduction_bottom_eV": 0.46, "mean_tensile_surface_stress_averaged_over_directions_N_per_m": 0.6, "outer_atoms_move_out_from_slab_middle_A": [{"Al": -0.41, "P": 0.18}, {"Ga": -0.44, "P": 0.17}]}, "ground_state": {"method": "r²SCAN", "program": "dft", "energy_above_hull_meV_per_atom": 4, "magnetic_order": "none"}, "run_times": {"this_property": ["The learned potential PET-OMat, first guess at the structure, which DFT may not use (4 atoms): 7 s on 4 vCPUs (AMD EPYC).", "The learned potential PET-OMat, screening and relaxations of candidate slabs, 3 runs (at most 128 atoms): from 25 s (1 face) to 3.3 min (12 faces) on 16 vCPUs (AMD EPYC), summing to 4.3 min.", "r²SCAN single point, 12 runs: from 5 s (4 atoms, 168 k-points) to 37 s (24 atoms, 24 k-points, cell with vacuum) on 4 vCPUs (AMD EPYC), summing to 3.3 min.", "r²SCAN single point (40 atoms, 12 k-points, cell with vacuum): 22 s on 16 vCPUs (AMD EPYC).", "r²SCAN relaxation in a fixed cell, 5 runs (cell with vacuum): from 7 s (24 atoms, 15 k-points, 5 steps) to 24 s (40 atoms, 9 k-points, 5 steps) on 16 vCPUs (AMD EPYC), summing to 60 s.", "r²SCAN relaxation in a fixed cell (24 atoms, 9 k-points, cell with vacuum, 5 steps): 21 s on 4 vCPUs (AMD EPYC).", "r²SCAN single point with band energies, 3 runs (cell with vacuum): from 18 s (32 atoms, 16 k-points, bands at 17 k-points) to 46 s (40 atoms, 12 k-points, bands at 22 k-points) on 16 vCPUs (AMD EPYC), summing to 91 s.", "r²SCAN single point with band energies (4 atoms, 108 k-points, bands at 1 k-point): 4 s on 4 vCPUs (AMD EPYC).", "HSE06 single point with band energies (4 atoms, 108 k-points, bands at 1 k-point): 9 s on 16 vCPUs (AMD EPYC).", "HSE06 single point, 3 runs (cell with vacuum): from 55 s (16 atoms, 12 k-points) to 4.2 min (28 atoms, 6 k-points) on 16 vCPUs (AMD EPYC), summing to 6.9 min.", "Together these used 4.0 vCPU-hours.", "These runs were for 3 cuts of its faces together."]}}